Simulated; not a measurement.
{"formula": "Ba4N2HCl", "space_group": "R-3m", "property": "band gap", "method": {"name": "HSE06, without phonons or spin–orbit coupling, but for the values that name the coupling", "program": "dft", "known_error": "In our tests on 150 semiconductors to which it gave 1 to 4 eV, HSE06 missed the measured gap by 0.3 eV on average, and was up to about 1 eV too narrow in ionic ones."}, "notes": ["HSE06's band edges were sought on its k-mesh, at points where the ground state's bands lie at or near their edges, and where its own levels pointed to a narrower gap. So a place that symmetry doesn't fix is usually taken from those bands, and is only rough.", "Coordinates of k are in the reciprocal axes of the conventional cell."], "structure": {"cell": {"a": 4.031, "c": 43.288}, "sites": [["Ba", "6c", 0, 0, 0.1126], ["Ba", "6c", 0, 0, 0.3773], ["N", "6c", 0, 0, 0.2548], ["H", "3a", 0, 0, 0], ["Cl", "3b", 0, 0, 0.5]], "relaxed_in": "r²SCAN+rVV10", "starting_structure": "a calculated one, made by putting other elements into a structure from the Materials Project or the Crystallography Open Database and relaxing it with the learned potential PET-OMat"}, "values": {"band_gap_eV": 1.94, "gap_type": "indirect", "valence_top_at": "zone-boundary point k = (0.5, 0, 0.5)", "conduction_bottom_at": "zone-boundary point k = (0, 0.5, 1)", "least_direct_gap_eV": 1.99, "least_direct_gap_at": "near k = (0, 0.47, 0.55)", "band_gap_with_spin_orbit_eV": 1.92}, "ground_state": {"method": "r²SCAN+rVV10", "program": "dft", "energy_above_hull_meV_per_atom": 11, "band_gap_eV": 1.23, "magnetic_order": "none"}, "notes_on_the_results": {"notes": ["At their nearest, the two edges' k-points lie 0.22 Å⁻¹ apart.", "The gap with spin–orbit coupling is HSE06's, less the 0.02 eV that the coupling takes from the gap in r²SCAN on this structure."]}, "run_times": {"this_property": ["HSE06 single point with band energies (8 atoms, 100 k-points, bands at 2 k-points): 25 s on 16 vCPUs (Intel Xeon).", "r²SCAN single point, 2 runs (8 atoms): 8 s (64 k-points) and 9 s (200 k-points) on 4 vCPUs (Intel Xeon).", "r²SCAN single point with band energies, 3 runs (8 atoms, 64 k-points): from 12 s (bands at 50 k-points) to 14 s (bands at 43 k-points) on 4 vCPUs (Intel Xeon), summing to 39 s.", "r²SCAN+SOC single point with band energies (8 atoms, 64 k-points, with a search for the band edges over many further k-points): 25 s on 16 vCPUs (Intel Xeon).", "Together these used 17 vCPU-minutes.", "Of these, the runs added for a study of the band edges with spin–orbit coupling (methods run: r²SCAN, r²SCAN+SOC) used 10 vCPU-minutes.", "A calculation may also rest on runs that weren't added for it."]}}